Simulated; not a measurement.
{"formula": "Mg2CdZnSe4", "space_group": "I-42m", "property": "point defect", "of": {"defect": "Li on Mg's site"}, "method": {"name": "HSE06 supercell at one k-point, with the atoms held where r²SCAN+rVV10 left them after a search in PBEsol, and corrected for its size", "program": "VASP 6.6.1, with our DFT code for the band gap and the permittivities, and pydefect 0.10.1 for the correction", "known_error": "Only two deep acceptors' levels were checked, which were 0.06 and 0.13 eV deeper than measured; it binds localised holes less deeply than our study in r²SCAN, by up to 2 eV in the widest gaps."}, "notes": ["Charges from +1 to −1 were calculated, in a supercell of 48 atoms whose images lie 11.0 Å apart. There, at one mean-value k-point, away from Γ, VASP relaxed ten defect structures with PBEsol, and then, with r²SCAN+rVV10, the best at each charge that the defect held. A relaxation stops, often at its first step in the second functional, once it is predicted to gain under 4 meV more in the first or 8 meV in the second, and that gain is counted. One that runs out of steps may have up to 50 meV left. The size correction (after Kumagai and Oba) uses a static permittivity of 7.9 to 8.1 by axis.", "This Li has no valence electron left to give once the defect's charge is −1, so at +1 the further holes are on the host's atoms. Only the nearest neighbours are listed, so longer bonds may be left out.", "The remaining notes are on the crystal's structure and ground state.", "The gap in r²SCAN+rVV10 is typically 20 to 30% too narrow, by our tests."], "caution": "Some of these results are doubtful; see the notes after them.", "values": {"host_band_gap_eV": 2.71, "stable_charges": null, "transition_levels": [{"charges": "+1/-1", "above_valence_band_eV": null, "below_conduction_band_eV": null}]}, "structure": {"cell": {"a": 5.918, "c": 11.706}, "sites": [["Mg", "4d", 0, 0.5, 0.25], ["Cd", "2a", 0, 0, 0], ["Zn", "2b", 0, 0, 0.5], ["Se", "8i", 0.2359, 0.2359, 0.3755]], "relaxed_in": "r²SCAN+rVV10", "starting_structure": "a calculated one from the Alexandria database"}, "ground_state": {"method": "r²SCAN+rVV10", "program": "our DFT code", "energy_above_hull_meV_per_atom": 20, "magnetic_order": "none"}, "notes_on_the_results": {"notes": ["VASP then ran HSE06 on four of the defect's structures and on the perfect cell, with the atoms held. Those are the states that were stable in r²SCAN or might become so, and the hybrid hasn't tested any other charge. The valence-band top is the perfect cell's highest level, moved by r²SCAN's step from its k-point to the true top, and the gap of 2.7 eV is HSE06's by our DFT code.", "As the Fermi level rises through the gap, the defect's charge seems to go from +1 to −1. (+1/−1) isn't settled: at a charge of 0, the study in r²SCAN, with self-interaction taken out, traps its hole, and the hybrid binds it less than that study does, and by under 0.6 eV if at all, on a structure from that study. Whatever that state's energy, the charges +1 and −1 cross 0.46 eV above the valence-band top and 2.25 eV below the conduction-band bottom, so the acceptor level is at least that deep. The charge of +1 may not be stable at all, since the state at a charge of 0 may lie lower.", "Counting from the valence-band top, the study from r²SCAN+rVV10's energies, in the same gap, has (0/−1) at 0.67 eV. That study's energy at a charge of 0 isn't plain r²SCAN's, whose self-interaction tends to spread a carrier. The trapped hole's energy is taken from its orbital, as calculated in the same structure without that carrier.", "At a charge of −1, it has 4 Se at 2.50 Å, where Mg had 4 Se at 2.56 Å. At a charge of +1, it has 4 Se at 2.37 to 2.53 Å, where Mg had 4 Se at 2.56 Å, and lies 0.5 Å off the site, and one Se atom has moved 1.1 Å off its site, and two Se have formed a bond of 2.44 Å.", "With self-interaction taken out, the study in r²SCAN traps a hole 0.67 eV from the valence-band top, at a charge of 0. Methods can differ by half an eV or more on such a carrier, even on one structure.", "These further numbers aren't settled. A state at a charge of 0 isn't counted, since a carrier is bound less than in r²SCAN with its self-interaction taken out. If it is counted, then by HSE06's own states, at +1, 0 and −1, the metastable (0/−1) lies 0.31 eV above the valence-band top. At a charge of 0 another structure lies 0.04 eV lower, but there a carrier has a wide orbital, which in so small a cell gains too much by exchange with itself.", "No starting structure put a second hole into the first one's distortion, so a state with two may lie lower than any here, which would deepen its level or add one.", "HSE06 often makes so wide a gap too narrow, by a few tenths of an eV or, in the widest, by over 2 eV, so levels may lie further from one edge or both than is given, and one just inside the true gap may be missed."]}, "run_times": {"this_property": ["Our DFT code, r²SCAN single point, 2 runs (8 atoms): 6 s (75 k-points) and 11 s (200 k-points) on 4 vCPUs.", "Our DFT code, r²SCAN single point with band energies, 3 runs (8 atoms): from 5 s (75 k-points, bands at 3 k-points) to 17 s (75 k-points, bands at 49 k-points) on 4 vCPUs, summing to 30 s.", "Our DFT code, HSE06 single point (8 atoms, 75 k-points): 55 s on 16 vCPUs (AMD EPYC).", "Our DFT code, r²SCAN DFPT Γ-point phonons, permittivity and Born charges with their ground state (8 atoms, 75 k-points, further k-points of its own for the field's response): 23 s on 16 vCPUs (AMD EPYC).", "pydefect, finite-size charge corrections, 15 runs: 2 to 4 s each on 4 vCPUs (AMD EPYC), summing to 45 s.", "Its runs, timed or not, include those on the perfect crystal, and the semilocal search for the defect's structures."]}}